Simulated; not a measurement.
{"formula": "C8H6BrIN2O3", "space_group": "P-1", "property": "spin–orbit splittings at the band edges", "method": {"name": "r²SCAN with spin–orbit coupling", "program": "dft", "known_error": "In our tests on 11 semiconductors with no atom heavier than tellurium, r²SCAN's split-off energies were typically 5% under the measured ones (in Carrier and Wei, arXiv:cond-mat/0403409), while its gaps are usually too narrow, and its spin splittings have had only one test against measurement (Sakano et al., arXiv:1205.3005)."}, "notes": ["The bands, and so the gap, were made self-consistent with spin–orbit coupling, with no atom moved.", "The crystal has an inversion, which with time reversal keeps every level twofold, so no band's spins are split.", "Coordinates of k are in the reciprocal axes of the conventional cell.", "The remaining notes are on the crystal's structure and ground state.", "In a crystal of molecules, the gap in r²SCAN+rVV10 was typically 35 to 45% narrower than by G₀W₀ in our tests."], "values": {"r²SCAN_gap_without_the_coupling_eV": 2.03, "r²SCAN_gap_with_the_coupling_eV": 2.01, "valence_top_at": "zone-boundary point k = (0.5, −0.5, 0)", "conduction_bottom_at": "zone-boundary point k = (0.5, −0.5, 0)", "valence_spin_splitting_meV": 0, "valence_spin_splitting_coefficient_α_eV_Å": 0, "conduction_spin_splitting_meV": 0, "conduction_spin_splitting_coefficient_α_eV_Å": 0}, "structure": {"cell": {"a": 4.756, "b": 7.396, "c": 15.383, "alpha": 96.68, "beta": 94.94, "gamma": 105.41}, "sites": [["C", "2i", 0.0368, 0.1148, 0.2154], ["C", "2i", 0.0481, 0.6461, 0.643], ["C", "2i", 0.069, 0.7519, 0.9574], ["C", "2i", 0.1063, 0.2233, 0.373], ["C", "2i", 0.1144, 0.7536, 0.8006], ["C", "2i", 0.147, 0.1035, 0.3006], ["C", "2i", 0.155, 0.633, 0.7284], ["C", "2i", 0.2298, 0.7384, 0.0436], ["H", "2i", 0.0658, 0.0169, 0.1614], ["H", "2i", 0.0747, 0.5484, 0.5882], ["H", "2i", 0.0715, 0.6923, 0.0892], ["H", "2i", 0.3722, 0.879, 0.0715], ["H", "2i", 0.4264, 0.7235, 0.8976], ["H", "2i", 0.3702, 0.6441, 0.0361], ["O", "2i", 0.1808, 0.2293, 0.0486], ["O", "2i", 0.3132, 0.8944, 0.3777], ["O", "2i", 0.4058, 0.9073, 0.2427], ["N", "2i", 0.2223, 0.7427, 0.8867], ["N", "2i", 0.3009, 0.9597, 0.3087], ["I", "2i", 0.3532, 0.4169, 0.7458], ["Br", "2i", 0.2751, 0.2353, 0.4893]], "relaxed_in": "r²SCAN+rVV10", "starting_structure": "a measured one from the Crystallography Open Database"}, "ground_state": {"method": "r²SCAN+rVV10", "program": "dft", "energy_above_hull_meV_per_atom": 420, "magnetic_order": "none"}, "notes_on_the_results": {"notes": ["Without the coupling, neither edge is a threefold level that lies clear of the other bands, so no split-off energy is given.", "The remaining notes are on the crystal's structure and ground state.", "Its volume ends 6% smaller than in the measured structure from which it began. The calculation leaves out thermal and zero-point expansion."]}, "run_times": {"this_property": ["r²SCAN single point, 2 runs (42 atoms): 6 s (24 k-points) and 15 s (96 k-points) on 16 vCPUs (AMD EPYC).", "r²SCAN single point with band energies, 3 runs (42 atoms, 24 k-points): from 8 s (bands at 24 k-points) to 19 s (bands at 83 k-points) on 16 vCPUs, summing to 38 s.", "r²SCAN+SOC single point with band energies (42 atoms, 24 k-points, with a search for the band edges over many further k-points): 15 s on 16 vCPUs (AMD EPYC).", "Together these used 20 vCPU-minutes."]}}